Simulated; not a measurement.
{"formula": "Rb2AuSbBr6", "space_group": "P1", "property": "relaxed structure and formation energy", "method": {"name": "r²SCAN+rVV10", "program": "our DFT code"}, "notes": ["The values with spin–orbit coupling rest on a further run, with no atom moved. All the others leave it out. In our tests on six compounds, our DFT code and VASP differed by 0.01 eV per atom on average in the coupling's effect on the formation energy.", "The hull is built from a list of measured and predicted phases of these elements, in the same method. Most of those were relaxed by a learned potential and then loosely by DFT, which in a few left the potential's cell as it was.", "In our tests the cohesive energies of 22 transition metals missed by 0.4 eV per atom on average, and a compound carries its elements' errors in proportion.", "A label such as Rb1 counts that element's sites, in the structure's order.", "The formation energy is relative to bcc Rb, fcc Au, rhombohedral Sb and solid Br₂.", "In our tests on compounds of Rh, Ir, Pd, Pt or Au with oxygen or a halogen, the gap in r²SCAN+rVV10 was typically 30 to 50% narrower than HSE06's, which may itself be too wide."], "caution": "Some of these results are doubtful; see the notes after them.", "values": {"formation_energy_eV_per_atom": -1.08, "energy_above_hull_meV_per_atom": 62, "cohesive_energy_eV_per_atom": 2.8, "band_gap_eV": 2.4, "gap_is_direct": false, "least_direct_gap_eV": 2.64, "density_g_per_cm3": 4.58, "volume_Å3_per_atom": 35.12, "magnetic_order": "none", "formation_energy_with_spin_orbit_eV_per_atom": -1.067, "band_gap_with_spin_orbit_eV": 2.3, "least_direct_gap_with_spin_orbit_eV": 2.57, "dimensions_of_bonding": 3, "is_polar": true, "nearest_neighbours_Å": {"Au–Br": 2.4, "Sb–Br": 2.64, "Rb–Br": 3.39}, "neighbours": {"Rb1": "7 Br (6 at 3.46 to 3.60 and 1 at 4.16 Å) and 1 Au at 3.67 Å [4 more Br at 4.44 to 4.52 Å]", "Rb2": "8 Br at 3.39 to 4.19 Å and 1 Au at 3.59 Å [1 more Br at 4.33 Å]", "Au": "4 Br (2 at 2.40 to 2.41 and 2 at 3.25 to 3.37 Å, the nearest two 173° apart) [AuBr₄, with angles of 84 to 173°]", "Sb": "6 Br at 2.64 to 3.08 Å [SbBr₆ octahedron, uneven bonds, angles 75 to 98°]", "Br1 and Br2": "1 Sb at 2.78 to 2.81 Å, 1 Au at 3.25 to 3.37 Å and 3 Rb (2 at 3.43 to 3.56 and 1 at 4.16 to 4.19 Å)", "Br3": "1 Sb at 2.64 Å and 3 Rb (1 at 3.57, 1 at 3.80 and 1 at 4.13 Å)", "Br4 and Br5": "1 Au at 2.40 to 2.41 Å, 1 Sb at 3.03 to 3.08 Å and 2 Rb at 3.39 to 3.60 Å", "Br6": "1 Sb at 2.65 Å and 2 Rb at 3.46 and 3.70 Å"}, "lowest_mixture_of_other_formulas": [{"formula": "Rb3Sb2Br9", "space_group": "P2_1/c", "share_of_atoms": 0.7, "formation_energy_eV_per_atom": -1.288, "structure_is_from": "the Materials Project"}, {"formula": "RbAuBr3", "space_group": "C2/m", "share_of_atoms": 0.25, "formation_energy_eV_per_atom": -0.961, "structure_is_from": "the Materials Project"}, {"formula": "Au", "share_of_atoms": 0.05}], "energy_above_that_mixture_meV_per_atom": 62}, "structure": {"cell": {"a": 8.109, "b": 7.955, "c": 7.69, "alpha": 120.12, "beta": 90.25, "gamma": 119.64}, "sites": [["Rb", "1a", 0, 0, 0], ["Rb", "1a", 0.4538, 0.9754, 0.4503], ["Au", "1a", 0.2172, 0.5297, 0.5511], ["Sb", "1a", 0.7499, 0.5092, 0.2204], ["Br", "1a", 0.0439, 1.0019, 0.4624], ["Br", "1a", 0.4423, 0.0314, 0.0205], ["Br", "1a", 0.5542, 0.5257, 0.9605], ["Br", "1a", 0.5537, 0.6463, 0.5526], ["Br", "1a", 0.8927, 0.4588, 0.5525], ["Br", "1a", 0.9861, 0.4295, 0.0039]], "relaxed_in": "r²SCAN+rVV10", "before_relaxation": {"source": "a calculated one from the Alexandria database", "space_group": "P1", "cell": {"a": 8.131, "b": 8.288, "c": 8.289, "alpha": 119.84, "beta": 91, "gamma": 118.03}, "sites": [["Rb", "1a", 0, 0, 0], ["Rb", "1a", 0.4785, 0.9718, 0.3944], ["Au", "1a", 0.2478, 0.58, 0.5549], ["Sb", "1a", 0.7676, 0.5332, 0.2249], ["Br", "1a", 0.0583, 0.9922, 0.4259], ["Br", "1a", 0.4673, 0.0804, 0.0388], ["Br", "1a", 0.5733, 0.5534, 0.9815], ["Br", "1a", 0.584, 0.6972, 0.5588], ["Br", "1a", 0.9175, 0.4913, 0.5534], ["Br", "1a", 0.9906, 0.4369, 0.0141]]}}, "notes_on_the_results": {"notes": ["DFT reaches this structure both by itself and after a learned potential has taken the relaxation's first steps. No distortion of lower symmetry was looked for, except any that an order of spins or orbitals brings, so the crystal may be unstable against one.", "The crystal's relaxation moved far from the starting structure.", "Through its 4 Br, Au shares corners with 4 Sb. Through its 6 Br, Sb shares corners with 4 Au. That count leaves out Rb.", "Another structure of this formula, one from the Materials Project in space group Fm-3m, lies 27 meV per atom above the crystal.", "No moments survive from a start with parallel spins.", "The band gap is indirect, from a point near k = (0.14, 0.28, −0.73) to the zone-boundary point k = (0, 0.5, −0.5). The least direct gap lies at the zone-boundary point k = (0, 0, 0.5). Here k is in the reciprocal axes of the conventional cell."], "on_the_method": {"known_error": "On compounds with a large volume per atom in our tests, it missed measured formation enthalpies by 0.06 eV per atom and volumes by 1.7% on average. Its competing phases and elements may have used any of our builds. Put on one zero, their energies agreed within 0.13 meV per atom in nine of ten, but about one magnetic run in fifty ended in another state."}}, "run_times": {"relaxation_and_ground_state": ["The learned potential PET-MAD, first guess at the structure, which DFT may not use (10 atoms): 14 s on 4 vCPUs (AMD EPYC).", "Our DFT code, r²SCAN+rVV10 single point, 2 runs (10 atoms, 3×3×3 k-mesh, spin-polarised): 6 to 10 s each on 16 vCPUs.", "Our DFT code, r²SCAN+rVV10 single point (10 atoms, 3×3×3 k-mesh): 14 s on 4 vCPUs (Intel Xeon).", "Our DFT code, r²SCAN+rVV10 relaxation, 4 runs (10 atoms): from 9 s (3×3×3 k-mesh, 2 steps) to 32 s (3×3×3 k-mesh, 11 steps) on 16 vCPUs, summing to 68 s.", "Our DFT code, r²SCAN+rVV10 single point with band energies, 3 runs (10 atoms, 3×3×3 k-mesh): from 6 s (bands at 59 k-points) to 16 s (bands at 126 k-points) on 16 vCPUs, summing to 35 s.", "Our DFT code, r²SCAN+rVV10+SOC single point with band energies (10 atoms, 3×3×3 k-mesh, bands at 12 k-points): 22 s on 16 vCPUs (Intel Xeon).", "Together these used 39 vCPU-minutes."]}}